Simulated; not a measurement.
{"conductor": "RuAl (CsCl type)", "boundary": "Σ3 (441)/(225)[1-10] asymmetric tilt boundary", "disorientation_deg": 60.0, "series": ["The resistance of grain boundaries in RuAl (CsCl type): the misorientation of the (111) twin, on other planes through [1-10]", "The resistance of the Σ3 (441)/(225)[1-10] asymmetric tilt boundary in cubic conductors"], "method": "Landauer transmission at zero bias between two semi-infinite perfect crystals, from plane-wave PAW DFT in our DFT code, in r²SCAN, PBEsol and LAK (the meta-GGA of Lebeda, Aschebrock and Kümmel), all on one structure. The junction's potential comes from a slab of 189 atoms, with about 15 Å or more of each crystal, k-points that span 38 Å or more, a Gaussian smearing of 0.1 eV and no search for lower electronic states. The program then solved that slab again with Fermi–Dirac occupations at 300 K, on k-points that it chose for an error of 1% in the resistance (171 inequivalent ones in r²SCAN, where the table of runs counts the first run's). Each crystal's potential comes from a bulk run of its own. The plane waves fade out smoothly around 450 eV in r²SCAN, 360 eV in PBEsol and 570 eV in LAK. The conductance per area, G, is averaged over the electrons' energies at 300 K, with the atoms at rest, and is summed over 320 inequivalent k-points in r²SCAN, which the program refined. With G₁ and G₂ the perfect crystals' ballistic conductances, the specific resistance is 1/G − (1/G₁ + 1/G₂)/2, a formula that takes the arriving electrons' directions to be randomised. 1 fΩ m² is 10⁻¹⁵ Ω m².", "structure_found_by": "The clean boundary is flat, ordered and at 0 K. 2,565 trials on interatomic potentials, ranked by the learned potential PET-MAD, proposed its forms, at the crystal's own composition. r²SCAN relaxed the best in a periodic bicrystal, whose boundaries are about 13 Å apart, and this is the lowest that ended soundly, or the simplest that ties with it. It was then set between two perfect crystals at r²SCAN's lattice, which were held at the offset of that bicrystal's grains, and r²SCAN relaxed the 19 Å between them again, in a slab with about 7 Å or more of each.", "tests": "On 15 ordered grain boundaries in 11 conductors, 25 Å of each crystal in the slab changed the resistance by at most 0.5%. Relaxing a region about 10 Å thicker around each of those boundaries changed its resistance by at most 2%. As a second code, SIESTA with TBtrans repeated 200 of our smaller ordered boundaries in PBEsol, on the same structures and by the same formula. Of those, 95 had a guest, and 183 were drawn at random. It gave no result on 2 more. Our DFT code's whole resistance differed from SIESTA's by a median 1.3%, and by at most 20%.", "lab_check": "We found no usable measurement of the resistance of a boundary or fault in such a compound. On elemental metals' clean boundaries this method missed its lab check, as in earlier studies, since real polycrystals resisted up to several times as much.", "doubts": ["Some of these results are doubtful; see the notes after them."], "results": {"r²SCAN": {"specific_resistance_fOhm_m2": 1.49, "conductance_per_fOhm_m2": 0.4492, "perfect_crystal's_ballistic_conductance_per_fOhm_m2": {"lower grain": 1.37, "upper grain": 1.35}, "percent_of_channels_reflected": {"lower grain": 67.1, "upper grain": 66.7}, "percent_that_must_reflect_for_want_of_a_channel_at_the_same_wavevector_of_this_cell": {"lower grain": 8.0, "upper grain": 7.0}, "program's_estimate_of_the_k_sum's_error_in_the_conductance_percent": 0.8}, "PBEsol": {"specific_resistance_fOhm_m2": 1.41, "conductance_per_fOhm_m2": 0.4667, "perfect_crystal's_ballistic_conductance_per_fOhm_m2": {"lower grain": 1.37, "upper grain": 1.35}, "percent_of_channels_reflected": {"lower grain": 66.0, "upper grain": 65.5}, "percent_that_must_reflect_for_want_of_a_channel_at_the_same_wavevector_of_this_cell": {"lower grain": 8.0, "upper grain": 7.0}, "program's_estimate_of_the_k_sum's_error_in_the_conductance_percent": 0.8}, "LAK": {"specific_resistance_fOhm_m2": 1.58, "conductance_per_fOhm_m2": 0.4319, "perfect_crystal's_ballistic_conductance_per_fOhm_m2": {"lower grain": 1.36, "upper grain": 1.35}, "percent_of_channels_reflected": {"lower grain": 68.3, "upper grain": 67.9}, "percent_that_must_reflect_for_want_of_a_channel_at_the_same_wavevector_of_this_cell": {"lower grain": 8.0, "upper grain": 7.0}, "program's_estimate_of_the_k_sum's_error_in_the_conductance_percent": 0.8}}, "range_across_methods_as_percent_of_their_mean": 11.3, "resistivity_that_one_such_boundary_across_a_line_every_10_nm_would_add_uOhm_cm": {"r²SCAN": 14.9, "PBEsol": 14.1, "LAK": 15.8}, "copper_calculated_likewise": {"boundary": "Σ5 (210)[001] symmetric tilt boundary", "specific_resistance_fOhm_m2": {"r²SCAN": 0.142, "PBEsol": 0.14, "LAK": 0.146}, "this_boundary's_over_that": {"r²SCAN": 10, "PBEsol": 10, "LAK": 11}}, "the_boundary": {"about": "In r²SCAN, for the clean boundary in the periodic bicrystal. A bond joins unlike atoms within 3.23 Å. An atom is disturbed if its neighbours lie, as a root mean square, over a tenth of the shortest bond from their places in either grain.", "lattice_constants_A": [2.983, 2.983, 2.983], "energy_J_m2": 1.569, "excess_volume_A3_per_A2": 0.38, "repeat's_area_A2": 51.1, "the_boundary's_plane_is": "no mirror or glide plane", "disturbed_atoms_per_nm2": 37.2, "net_bonds_missing_per_nm2": 15.7, "shortest_distances_A": {"bicrystal": {"Al–Al": 2.49, "Al–Ru": 2.42, "Ru–Ru": 2.3}, "bulk": {"Al–Al": 2.98, "Al–Ru": 2.58, "Ru–Ru": 2.98}}}, "its_electrons": {"method": "r²SCAN", "percent_reflected_at_0.15_eV_below_the_Fermi_level_at_it_and_0.15_eV_above": [66, 67, 66]}, "structure": {"repeat_in_the_plane_A": [[4.2186, 0.0, 0.0], [2.1093, 12.1171, 0.0]], "lower_crystal": {"fills_the_heights_below_A": 3.515, "vectors_A": [[4.2186, 0.0, 0.0], [-2.1093, 12.1171, 0.0], [0.0, -2.9375, 0.5193]], "atoms_A": [["Ru", 2.109, 1.102, 4.424], ["Al", 2.109, 0.0, 6.761]]}, "atoms_between_A": [["Al", 4.219, 5.51, 3.638], ["Ru", 2.109, 4.035, 3.909], ["Al", 4.219, 2.562, 4.178], ["Ru", 2.109, 1.105, 4.429], ["Al", 2.109, 11.758, 4.692], ["Ru", 4.219, 10.286, 4.942], ["Al", 2.109, 8.814, 5.198], ["Ru", 4.219, 7.344, 5.459], ["Al", 2.109, 5.875, 5.728], ["Ru", 4.219, 4.416, 5.966], ["Al", 2.109, 2.932, 6.272], ["Ru", 4.219, 1.468, 6.522], ["Al", 2.109, 0.018, 6.768], ["Ru", 2.109, 10.646, 7.016], ["Al", 4.219, 9.172, 7.28], ["Ru", 2.109, 7.714, 7.519], ["Al", 4.219, 6.229, 7.816], ["Ru", 2.109, 4.78, 8.075], ["Al", 4.219, 3.352, 8.246], ["Ru", 2.109, 1.829, 8.667], ["Al", 4.219, 0.3, 8.853], ["Ru", 4.219, 11.02, 9.082], ["Al", 2.109, 9.514, 9.349], ["Ru", 4.219, 8.051, 9.622], ["Al", 2.109, 6.644, 9.797], ["Ru", 4.219, 5.062, 10.268], ["Al", 2.109, 3.694, 10.389], ["Ru", 4.219, 2.221, 10.594], ["Al", 2.109, 0.662, 10.974], ["Al", 4.219, 9.939, 11.25], ["Ru", 2.109, 11.284, 11.294], ["Al", 4.219, 6.995, 11.892], ["Ru", 2.109, 8.468, 11.934], ["Ru", 2.109, 5.625, 12.187], ["Al", 4.219, 3.986, 12.641], ["Ru", 4.219, 1.275, 12.728], ["Ru", 4.219, 11.736, 13.369], ["Al", 4.219, 9.118, 13.601], ["Al", 2.109, 2.091, 13.908], ["Ru", 2.109, 4.634, 14.262], ["Al", 2.109, 7.352, 14.351], ["Ru", 2.109, 9.889, 14.576], ["Ru", 4.219, 2.949, 15.036], ["Al", 4.219, 0.246, 15.03], ["Al", 4.219, 5.478, 15.491], ["Ru", 4.219, 8.014, 15.763], ["Al", 4.219, 10.612, 15.926], ["Ru", 2.109, 1.033, 16.199], ["Al", 2.109, 3.539, 16.601], ["Ru", 2.109, 6.18, 16.661], ["Al", 2.109, 8.776, 16.97], ["Ru", 2.109, 11.304, 17.28], ["Al", 4.219, 1.763, 17.502], ["Ru", 4.219, 4.316, 17.784], ["Al", 4.219, 6.867, 18.057], ["Ru", 4.219, 9.471, 18.295], ["Al", 4.219, 12.035, 18.554], ["Ru", 2.109, 2.464, 18.847], ["Al", 2.109, 5.062, 19.058], ["Ru", 2.109, 7.626, 19.321], ["Al", 2.109, 10.19, 19.602], ["Ru", 4.219, 0.646, 19.864], ["Al", 4.219, 3.218, 20.122], ["Ru", 4.219, 5.785, 20.379], ["Al", 4.219, 8.356, 20.627], ["Ru", 4.219, 10.927, 20.898], ["Al", 2.109, 1.38, 21.175], ["Ru", 2.109, 3.958, 21.414], ["Al", 2.109, 6.527, 21.669], ["Ru", 2.109, 9.093, 21.931], ["Al", 2.109, 11.668, 22.198], ["Ru", 4.219, 2.128, 22.467], ["Al", 4.219, 4.693, 22.715]], "upper_crystal": {"fills_the_heights_above_A": 22.845, "vectors_A": [[-4.2186, 0.0, 0.0], [-2.1093, -12.1171, 0.0], [0.0, 5.1406, 0.5193]], "atoms_A": [["Ru", 4.219, -0.82, 17.262], ["Al", 4.219, -1.921, 19.599]]}}, "notes_on_the_results": {"doubts": ["In the transmission's longer slab r²SCAN leaves a force of 0.12 eV/Å on a relaxed atom."]}, "run_times": ["r²SCAN relaxation between two leads, in our DFT code (127 atoms): 16 s on one H200.", "r²SCAN transmission in our DFT code (189 atoms): 472 s on one H200.", "PBEsol transmission in our DFT code (189 atoms): 346 s on one H200.", "LAK transmission in our DFT code (189 atoms): 838 s on one H200."]}